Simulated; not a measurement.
{"formula": "YCuZn11", "space_group": "C2/m", "property": "plasma frequency and Fermi velocity", "method": {"name": "r²SCAN", "program": "The DFT code and BoltzTraP2 26.3.1", "known_error": "In our tests on 28 metals, its plasma frequencies missed the measured ones by 13% in the median and were mostly too high, most of all in the magnets Fe and FeSn, at 1.7 and 2.6 times the measured."}, "notes": ["BoltzTraP2 interpolated the bands from 6422 irreducible k-points. The sums over the Fermi surface are at 300 K, without spin–orbit coupling. The plasma frequency is Drude's, unscreened. All electrons are taken to have one mean free path λ, which isn't calculated. Correlations that make electrons heavier are left out."], "values": {"plasma_frequency_eV": 5.73, "rms_fermi_velocity_1e5_m_per_s": 8.94, "resistivity_times_mean_free_path_1e-16_ohm_m2": 14.1, "lowest_plasma_frequency_eV": 5.12, "highest_plasma_frequency_eV": 6.77, "resistivity_times_mean_free_path_along_best_axis_1e-16_ohm_m2": 10.8, "resistivity_times_mean_free_path_along_worst_axis_1e-16_ohm_m2": 16.7}, "structure": {"cell": {"a": 5.046, "b": 12.368, "c": 6.683, "beta": 112.16}, "sites": [["Y", "2a", 0, 0, 0], ["Cu", "2d", 0, 0.5, 0.5], ["Zn", "2c", 0, 0, 0.5], ["Zn", "4e", 0.25, 0.25, 0], ["Zn", "8j", 0.1067, 0.3918, 0.2207], ["Zn", "8j", 0.1878, 0.1749, 0.3564]], "relaxed_in": "r²SCAN", "starting_structure": "a calculated one from the Alexandria database"}, "ground_state": {"method": "r²SCAN", "program": "dft", "energy_above_hull_meV_per_atom": 9, "magnetic_order": "none"}, "notes_on_the_results": {"notes": ["The plasma frequency is 6.77 eV at 2° from a, 5.15 at 2° from the normal to the ab plane and 5.12 along b, with a root mean square of 5.73. On their own k-mesh, these sums have 0.23 states per eV and atom at the Fermi level.", "The resistivity times λ is 10.8 × 10⁻¹⁶ Ω m² along a, 16.5 along b and 16.7 normal to the ab plane, with a harmonic mean of 14.1."]}, "run_times": {"this_property": ["r²SCAN single point with band energies, 13 runs (13 atoms, 240 k-points): from 16 s (bands at 124 k-points) to 56 s (bands at 1,605 k-points) on 16 vCPUs (AMD EPYC), summing to 7.4 min.", "BoltzTraP2, band interpolation and Boltzmann transport, 4 runs (13 atoms, 7 bands): from 10 s (124 irreducible k-points) to 28 s (2,390 irreducible k-points) on 4 vCPUs (Intel Xeon), summing to 59 s.", "BoltzTraP2, band interpolation and Boltzmann transport (13 atoms, 7 bands, 6,422 irreducible k-points): 4.4 min on 32 vCPUs (AMD EPYC).", "Together these used 4.4 vCPU-hours."]}}